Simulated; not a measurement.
{"film": "NiSi2", "face": "NiSi₂(111)", "precursor": "Ni(EtCp)2", "co_reactants": ["SiH4"], "abbreviations": {"EtCpH": "1-ethylcyclopentadiene, C7H10", "EtCp": "ethylcyclopentadienyl, C7H9"}, "about": "A calculated cycle of thermal atomic layer deposition (ALD), in growth on one face of the film itself, so it says nothing of nucleation on another material. Its values are calculated, and use a measurement only where they say so. The precursor and the process may never have been tried, and volatility wasn't calculated. * marks an adsorbed species, (g) a gas and (s) a solid. Formulas show which atoms are joined, and no multiple bonds.", "caveat": "In rev-vdW-DF2's tests of this slab with Cl, CO and an adatom, a finer k-mesh than the energies' moved an energy of adsorption by up to 0.02 eV (2.5%), a wider cell (where the site was the same) by 0.009 eV (1.1%), and more held layers by 0.01 eV (1.2%), where the percentages are of those energies' mean size.", "series": ["Thermal ALD on NiSi₂(111) with SiH4, in which the metal's precursor changes", "Thermal ALD on NiSi₂(111) from Ni(EtCp)2, in which the co-reactant changes", "Thermal ALD from Ni(EtCp)2 and SiH4, in which the film or its face changes"], "conditions": "Ni(EtCp)2 at 10 Pa for 2 s, then SiH4 at 100 Pa for 10 s, each followed by 5 s in vacuum.", "method": {"slab": "The slab was cut from the crystal at rev-vdW-DF2's lattice (a = 5.437 Å), and is 10.9 Å thick, with its lowest 50% of atoms held and Si outermost. In rev-vdW-DF2 it had the lowest surface energy of 18 endings of 9 low-index faces that aren't polar, each in its smallest cell, at chemical potentials midway between those of the film's equilibria with its two neighbouring solids.", "dft": "Plane-wave PAW DFT in our DFT code. Each adsorbed fragment and each step was calculated alone on a slab about 11 to 14 Å wide. Learned potentials proposed poses and paths, and rev-vdW-DF2 gave the structures and the adsorbates' harmonic vibrations. r²SCAN+rVV10, optB88-vdW and RPBE are single points on those. optB88-vdW is close kin to rev-vdW-DF2, so their agreement shows little. RPBE has no dispersion, and can leave a molecule unbound on those structures, which acts as a false barrier to its landing, so its kinetics means little for bulky precursors.", "network": "The steps were listed by rule: the loss of each ligand, the scissions of small fragments, chosen transfers of H and of ligands, and the ways to volatile products. A step outside that list may be faster. A metal complex or silane that any of our cycles doses is taken only in the pose in which it lands, even where a step makes it on the face. Some have a form that is lower by 0.2 to about 2 eV, so such a step can be far too slow. A larger ligand breaks down only by the one or two routes that a rough search with the learned potential PET-MAD found easiest, and takes H in one order. That choice matters: for one Ru precursor, adding other cycles' carbon fragments cut the growth 7 to 600 times, and the precursor's own deposition thousands of times.", "rates": "Harmonic transition-state theory, on the adsorbates' own modes less a saddle's lowest, with those under 50 cm⁻¹ raised to that, and ideal gases with their full entropy. There's no tunnelling, and equivalent paths count once. Diffusion and a molecule's landing in its adsorbed state are assumed to have no barrier. An atom joins or leaves a solid, with no barrier, as a bare adatom. On a flat face a lone one usually lies well above the solid, so the last ligand may leave more easily at a real step or island. A metal atom can also do so with one of the face's O, as at a kink, and in a further run with one halogen. Either can give etching, which may or may not be real. Where DFT's layers of a compound film's own elements, or of Al or Zn, gather into islands, atoms also pass straight between those and the solids, which can speed etching as well as growth, though a step's values are a lone adatom's. Other atoms first have to leave theirs.", "simulation": "Our own mean-field rate equations, with 15 sites a nm² and nothing fitted to measurements, ran from the clean face for up to 100 cycles. Residues can go on building up for thousands, so even a growth that isn't marked as still changing may later fall, or stop. By-products never return, one with a metal, Si or B but no C or H leaves no faster than its vapour pressure in that functional allows (where it isn't also a reactant, and the calculated solids and 100 Pa of O2 can make it up; RPBE's is often many powers of ten above the others', and can give false etching), and the face keeps its structure. In a cycle, residues stay on top and block the face, and a solid that their chemical potentials favour is only noted. The precursor was also run by itself, on the steps that all its cycles on this face share, and once more with its metal's carbides, nitrides, oxides and phosphides free to grow and one atomic layer of the film within reach. Any carbon of its own can also become graphite, with no barrier, in a third such run, and in no other. In those three its own O, and its N except on a nitride, are crowded as its other fragments are. No other solid has a surface of its own, so the model can miss the growth of an oxide that ends a real window. The cycles ended sooner only where they repeated exactly, or were very slow to integrate. Any others are marked as still changing if their deposit varied by over 5% plus 0.005 atoms a nm² in the last 30, unless they swing. A swing's mean can depend on the time steps. The metal and each calculated compound of the film's two elements can grow, with no barrier to nucleation or to mixing, though a bare metal atom reaches a compound only through its pure solid, and one atomic layer of the earlier film can react in each cycle, or in the whole of a reactant's run by itself. Many windows rest on that depth. Si or B that nothing takes up stays adsorbed, so its dose limits itself by assumption. Bare foreign adatoms that are under 1e-20 a site name no solid, unless the face also holds islands of them, or bare carbon chains.", "crowding": "A fragment's binding weakens as in DFT's layers of it, or of one with the same two or more atoms other than H, and steeply beyond the densest, which a small cell can make too sharp for a large ligand. Any other, and NH3, is raised by the layer's spreading pressure times its van der Waals footprint, and if it's volatile by at most its binding. Any attraction in DFT's layers is left out, unless single atoms gather into islands. A gas with a calculated vapour pressure counts as volatile above 1e-4 Pa, a sharp switch that can itself start or stop the growth. Only this cycle's own layers lend their curves, so another cycle on this face may crowd the same fragment differently. A molecule that may lie on top of the layer takes almost no room, so one that evaporates slowly can pile up past a layer. A metal complex's saddle is raised as its reactants are, and any other by the mean of its two sides. There are no hydrogen bonds between unlike species, so NH3 and H2O are hindered too much. In 5678 of our rev-vdW-DF2 calculations of a fragment or a saddle in a layer of another, made after this rule was chosen, the mean rise was 0.52 eV, and 0.80 eV by this rule, whose mean error was 0.50 eV (77% of the rises' mean size). 40% of those layers were of O, CO, Cl or F, and 75% on pure metals. A full layer can jam, since a step's products need their whole size in it, which can give a false lack of growth. Growth can be very sensitive to those sizes: making one residue 7% smaller cut one cycle's a hundredfold, and giving fragments that differ only in H their own sizes, in place of one, moved some onsets by over 200 K, in several functionals alike. The model also assumes that H crowds only H, that bare metal atoms crowd only each other, that a co-reactant's own O, N, halogen, Si, B, Al or Zn species crowd only each other (but for O beside a halide or oxide precursor), and that all the rest crowd each other. In DFT's layers those groups do crowd each other. The assumption stands in for a real layer's defects and for reactions on top of it, so the groups' amounts can add up to more than a real face holds. One further run has a single group. Where a layer was calculated in two cells, and its lone fragment binds more strongly in the wider one than in the narrower, that gain is left out, as is any smaller repulsion."}, "checks_against_measurements": ["This model missed our pass mark against published processes (70% of each outcome right, and temperatures within 50 K, better than guessing their median and 75% in order). So did an earlier version, whose cases guided its changes. It ran at its own doses, on flat faces, and is fitted to no case, but wasn't built blind to any. Growth counted, self-limited or not, at any temperature that the paper tried, unless one foreign solid stayed favoured. The figures are rev-vdW-DF2's. Its new cases are too few for a pass. Of 6 processes that grew the metal, it grew it in 3, but all of those are just old cases with one more dose. In 6 that grew an oxide or a nitride, it grew no metal, but nothing else either. For 7 precursors, its temperatures of decomposition were a mean 219 K from the published ones (42% of the absolute temperature; +162 K with its sign), or 120 K (23%; +40 K) if their carbon can become graphite, against 85 K for guessing their median. Many of the published ones are only upper bounds, and one is disputed. On the old cases, which are no test of the changes, it grew the metal in 19 of the 24 that did (RPBE in 4, and rev-vdW-DF2 in 2 if every adsorbate crowds every other), and wrongly in 3 of the 11 that didn't. It was off by 78 K (16%; +58 K) in 18 lowest reported temperatures of growth, against 47 K for guessing, and by 267 K (50%; +255 K) in 8 of decomposition, or 126 K (24%; +37 K) with graphite, against 86 K. Temperatures outside 50 to 650 °C count as those ends, and without graphite 9 of the 15 precursors didn't decompose below 650 °C. Most of the processes that grew the metal burn the ligands of Ru, Rh or Ir, and none confirms the model's growth from a chloride, or of a silicide or an aluminide.", "Against the tabulated enthalpies of 26 whole reactions of 12 precursors (halides, carbonyls and RuO₄), for each molecule of precursor, the mean absolute error was 1.57 eV (47% of the mean size) in rev-vdW-DF2, 1.59 (47%) in r²SCAN+rVV10, 1.94 (57%) in optB88-vdW and 1.76 (52%) in RPBE. Every one was too far uphill in every method, so the methods' spread doesn't show this error. VASP repeated three of them in all but RPBE, and was a further 0.05 to 0.36 eV uphill (2% to 13% of the error). In rev-vdW-DF2, 93 differences between them of over 0.3 eV (5.1 on average) were 15% off, and 95% had the right sign. So rev-vdW-DF2 missed our pass mark (0.5 eV and 15%). For 3 that burn two precursors' ligands, the mean absolute error was 5.53 eV (8.9% of the mean size) in rev-vdW-DF2, 4.46 (7.1%) in r²SCAN+rVV10, 5.67 (9.1%) in optB88-vdW and 4.88 (7.8%) in RPBE. So rev-vdW-DF2 missed our pass mark (the same).", "Against 15 barriers of small molecules on Ru, Rh, Ir and NiAl, derived from measurements (three are those of functionals that match molecular beams, one of them RPBE), the mean absolute error was 0.41 eV (46% of the mean size) in rev-vdW-DF2, 0.50 (55%) in r²SCAN+rVV10, 0.35 (39%) in optB88-vdW and 0.16 (18%) in RPBE. On average rev-vdW-DF2 put the 7 from the gas 0.56 eV (77%) too low, the 5 splittings on the surface 0.29 eV (31%) too low and the 3 recombinations 0.28 eV (22%) too high. In rev-vdW-DF2, 29 differences between them of over 0.2 eV (0.87 on average) were 58% off, and 86% had the right sign. So rev-vdW-DF2 missed our pass mark (0.2 eV and 25%, with differences under 50% off and 85% right in sign). RPBE met it. Trends between faces are barely tested. No measured case had a halogen, a precursor or a large ligand, or was on Mo or a silicide.", "Against 9 binding energies of H, O and small molecules on Ru, Rh and Ir, derived from measurements, the mean absolute error was 0.33 eV (29% of the mean size) in rev-vdW-DF2, 0.49 (43%) in r²SCAN+rVV10, 0.33 (29%) in optB88-vdW and 0.29 (25%) in RPBE. In rev-vdW-DF2, all of them were too strong. RPBE's error is mostly that of NH₃ and two alkanes, which it binds too weakly or not at all. In rev-vdW-DF2, 7 differences between them of over 0.2 eV (0.61 on average) were 25% off, and 100% had the right sign. So rev-vdW-DF2 missed our pass mark (0.2 eV and 25%, with differences under 50% off and 85% right in sign). Trends between faces are barely tested. No measured case had a halogen, a precursor or a large ligand, or was on Mo or a compound."], "this_network": {"fragments": 61, "steps": {"with a saddle": 73, "with no saddle on their lowest proposed path": 2, "with an estimated top": 3}, "layers": 11}, "how_steps_are_given": "Each functional's list is the reaction energy and the barrier (electronic, in eV), and log10 of the rate constant per second at 200, 300 and 400 °C. All are for the bare face, and count from reactants that lie apart, so crowding changes them. A rate is the constant times each reactant's coverage, and a landing's is for one site at its dose's pressure. The bonds and the prefactor are rev-vdW-DF2's, and the prefactor goes with the electronic barrier at 300 °C. The lists of fastest steps rank only scissions, chosen transfers and desorption, and not additions or most other reverse steps, which may be faster.", "cycle": {"simulation": "rev-vdW-DF2's at 150 °C", "outcome": "unlimited growth, off the film's composition", "its last cycle's balance for each Ni atom, to two figures, without traces but with side reactions, which an endless supply of gas can make huge": "Ni(EtCp)2(g) + 0.075 SiH4(g) → 0.018 Ni3Si(s) + 0.8 Ni(s) + 2 cyclo[C(CHCH3)CHCHCHCH](g) + 1.1 H2(g)", "route": "One closed route along that cycle's net flows, for one unit of Ni. Others run beside it, so its net reaction needn't be the balance. On balance this route takes up no SiH4.", "net": {"reaction": "Ni(EtCp)2(g) → Ni(s) + 2 cyclo[C(CHCH3)CHCHCHCH](g) + H2(g)", "electronic energy, and free energy at 200, 300 and 400 °C with each gas at 1 bar, in eV": {"rev-vdW-DF2": [1.43, -0.26, -0.55, -0.84], "r²SCAN+rVV10": [2.06, 0.37, 0.08, -0.21], "optB88-vdW": [1.38, -0.32, -0.61, -0.9], "RPBE": [1.06, -0.63, -0.93, -1.22]}, "agreement": "The functionals disagree on the sign at 300 °C, where they differ by up to 1.01 eV, or 186% of its mean size.", "by_other_methods": {"about": "Enthalpy at 298 K, partly from measurement. The gases and the solid's free atoms are in each method, in Gaussians, with rev-vdW-DF2's vibrations. The atoms condense by their elements' measured enthalpies of sublimation (CRC Handbook, 2000), and a compound forms from its elements in rev-vdW-DF2. It has no spin–orbit coupling, whose lowering of a heavy atom would put deposition further downhill. No rate or simulation uses it. Against the tabulated enthalpies of 12 reductions of gaseous halides and oxides by H₂, the mean absolute error was 0.46 eV (20% of the mean size) in ωB97M-V, 0.55 (23%) in ωB97M(2) and 0.35 (15%) in CCSD(T). So ωB97M-V missed our pass mark (0.5 eV and 15%). On the 26 reactions by which the slabs' methods were checked, the mean absolute error was 0.72 eV (21% of the mean size) in ωB97M-V, 0.85 (25%) in ωB97M(2) and 0.32 (9.4%) in CCSD(T). On the 3 that burn ligands, the mean absolute error was 1.68 eV (2.7% of the mean size) in ωB97M-V, 1.68 (2.7%) in ωB97M(2) and 0.32 (2.1%) in CCSD(T) (on the 1 that gave a value). No scored case had Rh or Ir. The double hybrid ωB97M(2) can break down on Ni and Co complexes: it gives 4.0 eV for Ni(CO)4 → Ni + 4 CO, over twice CCSD(T)'s 1.9. No scored case had Co.", "enthalpy_at_25_°C_eV": {"ωB97M-V": 1.56, "ωB97M(2)": 2.49}}}, "doses": [{"dose": "Ni(EtCp)2", "sum": "Ni(EtCp)2(g) → Ni(s) + 2 cyclo[C(CHCH3)CHCHCHCH](g) + H2(g)", "steps": [{"step": "Ni(EtCp)2(g) → Ni(EtCp)2*", "rev-vdW-DF2": [-1.56, 0.0, 3.7, 3.7, 3.6], "r²SCAN+rVV10": [-1.45, 0.0, 3.7, 3.7, 3.6], "optB88-vdW": [-1.65, 0.0, 3.7, 3.7, 3.6], "RPBE": [-0.11, 0.0, -3.0, -3.0, -2.9]}, {"step": "Ni(EtCp)2* → Ni(cyclo[C(CHCH3)CHCHCHCH])(EtCp)* + H*", "rev-vdW-DF2": [-1.51, 0.62, 8.2, 9.0, 9.7], "r²SCAN+rVV10": [-1.64, 0.68, 7.5, 8.5, 9.2], "optB88-vdW": [-1.59, 0.62, 8.1, 9.0, 9.7], "RPBE": [-0.67, 0.62, 8.2, 9.1, 9.7], "bonds_at_the_saddle": "C–H 1.62 Å", "log10_prefactor": 14.5}, {"step": "Ni(cyclo[C(CHCH3)CHCHCHCH])(EtCp)* → Ni(EtCp)* + cyclo[C(CHCH3)CHCHCHCH]*", "rev-vdW-DF2": [-0.72, 0.05, 12.0, 12.1, 12.2], "r²SCAN+rVV10": [-0.71, 0.05, 12.0, 12.1, 12.2], "optB88-vdW": [-0.6, 0.04, 12.1, 12.2, 12.3], "RPBE": [-0.84, 0.02, 12.4, 12.4, 12.4], "bonds_at_the_saddle": "Ni–C 2.87 Å", "log10_prefactor": 12.5}, {"step": "Ni(EtCp)* → Ni(cyclo[C(CHCH3)CHCHCHCH])* + H*", "rev-vdW-DF2": [-0.09, 0.93, 5.0, 6.5, 7.6], "r²SCAN+rVV10": [-0.2, 0.99, 4.4, 6.0, 7.2], "optB88-vdW": [-0.13, 0.92, 5.1, 6.6, 7.7], "RPBE": [0.06, 0.94, 4.9, 6.4, 7.5], "bonds_at_the_saddle": "C–H 1.63 Å", "log10_prefactor": 14.7}, {"step": "Ni(cyclo[C(CHCH3)CHCHCHCH])* → Ni* + cyclo[C(CHCH3)CHCHCHCH]*", "rev-vdW-DF2": [0.05, 0.06, 11.7, 11.8, 11.9], "r²SCAN+rVV10": [0.06, 0.09, 11.4, 11.6, 11.7], "optB88-vdW": [0.06, 0.07, 11.7, 11.8, 11.9], "RPBE": [0.02, 0.07, 11.6, 11.7, 11.8], "bonds_at_the_saddle": "Ni–C 2.65 Å", "log10_prefactor": 12.4}, {"step": "cyclo[C(CHCH3)CHCHCHCH]* → cyclo[C(CHCH3)CHCHCHCH](g)", "times": "2", "rev-vdW-DF2": [2.21, 2.21, -4.0, 0.0, 2.8], "r²SCAN+rVV10": [2.45, 2.45, -6.5, -2.1, 1.0], "optB88-vdW": [2.22, 2.22, -4.1, -0.1, 2.7], "RPBE": [0.88, 0.88, 10.2, 11.7, 12.7], "log10_prefactor": 19.4}, {"step": "2 H* → H2*", "rev-vdW-DF2": [0.52, 1.32, 0.0, 2.3, 3.9], "r²SCAN+rVV10": [0.79, 1.58, -2.8, 0.0, 1.9], "optB88-vdW": [0.54, 1.36, -0.5, 1.9, 3.5], "RPBE": [0.45, 1.36, -0.5, 1.9, 3.5], "bonds_at_the_saddle": "H–H 1.08 Å", "log10_prefactor": 13.9}, {"step": "H2* → H2(g)", "rev-vdW-DF2": [0.05, 0.05, 11.3, 11.2, 11.1], "r²SCAN+rVV10": [0.04, 0.04, 11.4, 11.3, 11.2], "optB88-vdW": [0.06, 0.06, 11.1, 11.1, 11.0], "RPBE": [-0.02, 0.0, 12.0, 11.8, 11.6], "log10_prefactor": 11.6}, {"step": "Ni* → Ni(s)", "reaction_energy_eV": {"rev-vdW-DF2": 0.28, "r²SCAN+rVV10": 0.28, "optB88-vdW": 0.23, "RPBE": 0.4}}]}]}, "competing_reactions": {"fastest_steps_of_each_reactant_and_ligand": {"Ni(EtCp)2*": [{"step": "Ni(EtCp)2* → Ni(cyclo[C(CHCH3)CHCHCHCH])(EtCp)* + H*", "values": "as above"}, {"step": "Ni(EtCp)2* → Ni(EtCp)2(g)", "rev-vdW-DF2": [1.56, 1.56, 4.3, 7.1, 8.9], "r²SCAN+rVV10": [1.45, 1.45, 5.4, 8.0, 9.7], "optB88-vdW": [1.65, 1.65, 3.4, 6.2, 8.2], "RPBE": [0.11, 0.11, 13.0, 13.1, 13.1], "log10_prefactor": 20.7}, {"step": "Ni(EtCp)2* → Ni(EtCp)* + (EtCp)*", "note": "Its top isn't a converged saddle, but is held where a learned potential's was.", "rev-vdW-DF2": [-1.87, 0.8, 5.4, 6.8, 7.8], "r²SCAN+rVV10": [-1.85, 0.81, 5.2, 6.7, 7.7], "optB88-vdW": [-1.85, 0.73, 6.1, 7.3, 8.3], "RPBE": [-1.41, 0.77, 5.6, 7.0, 7.9], "log10_prefactor": 13.8}], "SiH4*": [{"step": "SiH4* → SiH4(g)", "rev-vdW-DF2": [0.21, 0.21, 12.0, 12.1, 12.2], "r²SCAN+rVV10": [0.2, 0.2, 12.0, 12.2, 12.3], "optB88-vdW": [0.26, 0.26, 11.4, 11.7, 11.9], "RPBE": [-0.09, 0.0, 13.0, 13.1, 13.1], "log10_prefactor": 14.0}, {"step": "SiH4* → SiH3* + H*", "rev-vdW-DF2": [-0.73, 0.81, 3.7, 5.1, 6.1], "r²SCAN+rVV10": [-0.96, 0.76, 4.3, 5.5, 6.5], "optB88-vdW": [-0.71, 0.89, 2.9, 4.5, 5.5], "RPBE": [-0.6, 0.96, 2.2, 3.8, 5.0], "bonds_at_the_saddle": "Si–H 1.74 Å", "log10_prefactor": 12.3}], "(EtCp)*": [{"step": "(EtCp)* → cyclo[C(CHCH3)CHCHCHCH]* + H*", "rev-vdW-DF2": [-0.36, 0.75, 5.7, 6.8, 7.6], "r²SCAN+rVV10": [-0.5, 0.72, 5.9, 7.0, 7.8], "optB88-vdW": [-0.33, 0.8, 5.1, 6.3, 7.2], "RPBE": [-0.09, 0.98, 3.2, 4.7, 5.9], "bonds_at_the_saddle": "C–H 1.56 Å", "log10_prefactor": 13.3}]}, "the_precursor_alone": {"about": "One dose and purge of the precursor on the clean face at 400 °C, in rev-vdW-DF2's simulation.", "gases_given_off_less_taken_up_per_nm2": {"cyclo[C(CHCH3)CHCHCHCH](g)": 1600, "Ni(EtCp)2(g)": -820, "H2(g)": 770, "EtCpH(g)": 52, "cyclo[C(CH2CH3)CH2CH2CH2CH](g)": 0.013}, "left_on_each_nm2": {"Ni*": 16, "cyclo[C(CHCH)CCCHCH]*": 0.065}, "one_of_its_routes": "Ni(EtCp)2(g) → Ni(s) + 2 cyclo[C(CHCH3)CHCHCHCH](g) + H2(g)", "steps": [{"step": "Ni(EtCp)2(g) → Ni(EtCp)2*", "values": "as above"}, {"step": "Ni(EtCp)2* → Ni(cyclo[C(CHCH3)CHCHCHCH])(EtCp)* + H*", "values": "as above"}, {"step": "Ni(cyclo[C(CHCH3)CHCHCHCH])(EtCp)* → Ni(EtCp)* + cyclo[C(CHCH3)CHCHCHCH]*", "values": "as above"}, {"step": "Ni(EtCp)* → Ni(cyclo[C(CHCH3)CHCHCHCH])* + H*", "values": "as above"}, {"step": "Ni(cyclo[C(CHCH3)CHCHCHCH])* → Ni* + cyclo[C(CHCH3)CHCHCHCH]*", "values": "as above"}, {"step": "cyclo[C(CHCH3)CHCHCHCH]* → cyclo[C(CHCH3)CHCHCHCH](g)", "times": "2", "values": "as above"}, {"step": "2 H* → H2*", "values": "as above"}, {"step": "H2* → H2(g)", "values": "as above"}, {"step": "Ni* → Ni(s)", "values": "as above"}]}, "by_thermodynamics": {"about": "Each reactant's most favourable overall reaction by itself or with the film, whatever its rate, among the calculated solids and this network's gases, by rev-vdW-DF2's free energy at 300 °C.", "Ni(EtCp)2": {"reaction": "15 NiSi2(s) + Ni(EtCp)2(g) → 16 NiSi(s) + 14 SiC(s) + 9 H2(g)", "electronic energy, and free energy at 200, 300 and 400 °C with each gas at 1 bar, in eV": {"rev-vdW-DF2": [-9.61, -14.82, -15.48, -16.17], "r²SCAN+rVV10": [-8.69, -13.9, -14.57, -15.25], "optB88-vdW": [-11.06, -16.27, -16.93, -17.62], "RPBE": [-4.65, -9.86, -10.52, -11.21]}, "agreement": "The functionals agree on the sign at 300 °C, where they differ by up to 6.41 eV, or 45% of its mean size."}, "SiH4": {"reaction": "SiH4(g) → Si(s) + 2 H2(g)", "electronic energy, and free energy at 200, 300 and 400 °C with each gas at 1 bar, in eV": {"rev-vdW-DF2": [-0.24, -0.74, -0.84, -0.94], "r²SCAN+rVV10": [-0.18, -0.69, -0.78, -0.88], "optB88-vdW": [-0.2, -0.7, -0.8, -0.9], "RPBE": [0.0, -0.51, -0.6, -0.7]}, "agreement": "The functionals agree on the sign at 300 °C, where they differ by up to 0.24 eV, or 32% of its mean size."}}, "decomposition_in_the_gas": {"method": "Single points in Gaussian bases in our DFT code, on PBE0-D3(BJ) structures, for the single steps that a search with the learned potential OrbMol-v2 found likeliest. Saddles have transition-state theory's rates, and bonds that break without one a ceiling, from rejoining at every collision. The rates are for 10 Pa of the vapour in 100 Pa of N2, and are forward ones alone, so less is lost where the products rejoin. Surfaces, chains and routes of several steps aren't counted, and can be far faster. Against 5 measured rates of silanes' and aluminium alkyls' eliminations at high pressure, the rates were off by a mean factor of 18.1 in ωB97M-V, 19.8 in PBE0-D3(BJ) and 86.0 in r²SCAN-D4. As free-energy barriers, in ωB97M-V, 8 differences between them of over 0.2 eV (0.68 on average) were 29% off, and 100% had the right sign. So ωB97M-V missed our pass mark (tenfold, with differences under 50% off and 85% right in sign). No transition metal's rate was checked, nor the slowing at low pressure. These rates aren't in the simulation.", "Ni(EtCp)2": {"fastest_at_400_°C": "Ni(EtCp)2 → NiH(EtCp) + cyclo[C(CHCH3)CHCHCHCH]", "log10 of a ceiling on the calculated channels' forward rate per second at 200, 300 and 400 °C": {"ωB97M-V": [-12.8, -8.1, -4.6], "PBE0-D3(BJ)": [-11.4, -7.0, -3.7], "r²SCAN-D4": [-8.5, -4.0, -0.8], "ωB97M(2)": [-11.2, -6.0, -2.4]}}, "SiH4": {"fastest_at_400_°C": "SiH4 → SiH2 + H2", "doubts": ["This molecule is one of the check's. At 837 °C and high pressure, ωB97M-V's rate for single molecules is 7.4 times too slow."], "log10 of the calculated channels' forward rate per second at 200, 300 and 400 °C": {"ωB97M-V": [-13.9, -9.4, -6.3], "PBE0-D3(BJ)": [-14.8, -10.2, -6.9], "r²SCAN-D4": [-15.2, -10.5, -7.2], "ωB97M(2)": [-14.9, -10.2, -7.0], "CCSD(T)": [-14.4, -9.8, -6.7]}}}}, "simulated_growth": {"about": "Simulated every 25 °C. Growth is the metal's atoms a nm² in the last cycle, and counts from 0.15. It's unlimited, as in chemical vapour deposition, if it's over 30 or if a dose of the precursor by itself still deposits over a quarter as much after 200 to 1,900 s of it, on the shared steps, which lack any traps or routes that this cycle's add. That deposit may then still be changing, by tenfold or more. What one reactant deposits otherwise is named at about that share, and etching is a net loss of the metal. Such rates assume an endless supply of gas. Self-limited growth needn't be saturated, since the cycle may clear the residues that stop a reactant by itself. A window is where growth is self-limited, the metal's share of the deposit is within 9 at.% of the film's, the precursor doesn't go on depositing with its residues, and no foreign solid is named. One is named only if it's favoured at the end of every dose (in unlimited growth, of the precursor's), among the elements and the incomplete set of compounds, nearly all binary, that were calculated. The face also has to hold over one atom a nm² of each of its foreign elements, even if only in whole ligands, so a solid may be favoured within a window too. Of several, the one that gains most for each of its atoms is named, though another may be more stable. Where the cycles swing, and no solid passes that test in all of them, one that passes it in over half of them is named. Wherever growth passed those tests as self-limited, up to five cycles were also run with the precursor's dose 100 times as long, and likewise with that of any co-reactant with Al or Zn. The precursor's part of a deposit is its metal, and that co-reactant's is all the rest. Unless that part was then under 4.5 atoms a nm², or under 7.5 times the usual growth, whole runs followed with the dose 10 and 100 times as long, and one that swings gives its mean. A rise from one length to the next is steep if each usual dose's length adds over 0.15 atoms a nm², and over a quarter of the usual growth. Growth doesn't count as self-limited where that part passes 45 atoms a nm² (80 for the precursor on a metal, with a co-reactant of Si or B, or with one of Al or Zn where the precursor alone deposits under 0.15) with or after a steep rise, even if it then levels off. Where the hundredfold dose gave under 45, but over 13.5 and over 22.5 times the usual growth, a dose 1,000 times as long was run too, which counts only if its own rise is steep. All those runs start from the clean face, which a longer dose can poison sooner, so a rise can be missed. The amounts are given up to 400 °C, and not for the further runs. All four functionals put every checked deposition from a halide, a carbonyl or RuO4 too far uphill, by about half of its enthalpy's mean size, so a lack of growth, or etching, may be false even where they agree.", "doubt": "Any metal from the precursor by itself grows at this compound face's rates, though it would soon cover the face, so such growth may be false. The precursor's carbon has no sink in the model's main runs, so any that stays shuts the face, and limits the growth by assumption. A lack of deposition by the precursor alone, or a window's upper end, is therefore no sign that it's stable. In the other limit, if its carbon can also become graphite with no barrier, which may be too easy, the precursor alone first goes on depositing at 150 °C in rev-vdW-DF2. Only bare C atoms and chains become graphite, so any other fragments can jam the face, and delay that by over 100 K. Growth counts as self-limited at 500 to 525 °C in r²SCAN+rVV10, though it's unlimited at a lower temperature. Only thresholds tell the two apart, so it may still rise in step with the dose. At 100 °C in optB88-vdW, where no growth is given, Ni starts to deposit within 200 more cycles, though perhaps not as the pure film. A functional was run so long at one temperature at most, so growth may start late at others too. Near or below the simulated amounts of Ni*, DFT's layers rebuild the face or react, so their saturation is unsure, and a real face may go on reacting.", "rev-vdW-DF2": {"outcomes": {"50 to 125 °C": "no growth of NiSi2", "150 to 225 °C": "unlimited growth, off the film's composition", "250 to 350 °C": "unlimited growth, off the film's composition, with solid C favoured", "375 to 425 °C": "unlimited growth, off the film's composition", "450 to 525 °C": "unlimited growth, off the film's composition, with solid C favoured", "550 to 650 °C": "unlimited growth, off the film's composition, with solid C favoured; a dose converts or removes nearly all of the main solid within reach, so the amounts may depend on that assumed depth"}, "°C": [100, 150, 200, 250, 300, 350, 400], "Ni in a cycle": [0.065, 0.21, 2.0, 13, 68, 270, 750], "Si in a cycle": [0, 0.016, 0.12, 0.53, 1.8, 5.1, 13], "Ni from the precursor alone, with no sink for its carbon": [0.02, 0.21, 2.0, 13, 68, 270, 760], "Ni from the precursor alone, if its residues can form solids, and its carbon graphite, with no barrier": [0.02, 0.21, 2.0, 13, 68, 270, 750], "earlier_cycles_that_did_grow_where_the_last_doesn't,_if_ten_or_more": {"125 °C": 40}, "C left in broken ligands by its first dose": [18, 17, 15, 14, 7.8, 2.4, 0.48], "at_125_°C_where_the_cycles_give_no_growth": {"left_on_each_nm2": {"Ni*": 14, "H*": 2.8, "cyclo[C(CHCH3)CHCHCHCH]*": 2.1, "Ni(cyclo[C(CHCH3)CHCHCHCH])*": 0.38}, "most_limiting_step": "cyclo[C(CHCH3)CHCHCHCH]* → cyclo[C(CHCH3)CHCHCHCH](g), in the dose and purge of Ni(EtCp)2. Its barrier on the bare face is 2.21 eV. Made ten times faster both ways, it raises the growth a few cycles later from 0.052 to 0.18, the most of 13 tried that pile up no residue. Over the last 20 of 200 more cycles the mean growth is 0.17 with that haste, and 0.067 without."}}, "r²SCAN+rVV10": {"outcomes": {"50 to 175 °C": "no growth of NiSi2", "200 to 300 °C": "self-limited growth, off the film's composition", "325 °C": "self-limited growth, off the film's composition, with solid C favoured; a dose converts or removes nearly all of the main solid within reach, so the amounts may depend on that assumed depth", "350 to 475 °C": "unlimited growth, off the film's composition, with solid C favoured; a dose converts or removes nearly all of the main solid within reach, so the amounts may depend on that assumed depth", "500 to 525 °C": "self-limited growth, with solid SiC favoured", "550 to 650 °C": "unlimited growth, with solid SiC favoured"}, "°C": [100, 150, 200, 250, 300, 350, 400], "Ni in a cycle": [0, 0.046, 0.34, 1.8, 7.3, 21, 42], "Si in a cycle": [0, 0.027, 0.19, 0.86, 3.4, 10, 27], "Ni from the precursor alone, with no sink for its carbon": [0, 0.0096, 0.02, 0.14, 1.1, 6.1, 22], "Ni from the precursor alone, if its residues can form solids, and its carbon graphite, with no barrier": [0, 0.0096, 0.02, 0.14, 1.1, 6.1, 22], "atoms a nm² in a cycle with longer doses of Ni(EtCp)2": {"250 °C": {"times as long": [1, 10, 100], "Ni": [1.8, 2.2, 14], "Si": [0.86, 0.83, 0.83]}, "275 °C": {"times as long": [1, 10, 100], "Ni": [3.8, 4.6, 40], "Si": [1.8, 1.7, 1.7]}, "300 °C": {"times as long": [1, 10, 100], "Ni": [7.3, 11, 100], "Si": [3.4, 3.4, 3.4]}, "325 °C": {"times as long": [1, 10, 100], "Ni": [13, 25, 250], "Si": [6.2, 6.2, 6.2]}}, "still_changing_in_the_last_cycle": "125 and 475 to 575 °C", "C left in broken ligands by its first dose": [18, 18, 18, 15, 11, 5.6, 5.2], "at_175_°C_where_the_cycles_give_no_growth": {"left_on_each_nm2": {"H*": 7.1, "cyclo[C(CHCH3)CHCHCHCH]*": 2.4}, "most_limiting_step": "SiH4* → SiH3* + H*, in the dose and purge of SiH4. Its barrier on the bare face is 0.76 eV. Made ten times faster both ways, it raises the growth a few cycles later from 0.14 to 0.58, the most of 11 tried that pile up no residue. Over the last 20 of 200 more cycles the mean growth is 0.58 with that haste, and 0.14 without."}}, "optB88-vdW": {"outcomes": {"50 to 100 °C": "no growth of NiSi2", "125 to 225 °C": "unlimited growth, off the film's composition", "250 to 325 °C": "unlimited growth, off the film's composition, with solid C favoured", "350 to 500 °C": "unlimited growth, off the film's composition", "525 to 650 °C": "unlimited growth, off the film's composition, with solid C favoured"}, "°C": [100, 150, 200, 250, 300, 350, 400], "Ni in a cycle": [0.026, 0.92, 7.1, 44, 200, 740, 2000], "Si in a cycle": [0, 0.0051, 0.059, 0.31, 1.1, 3.2, 8.4], "Ni from the precursor alone, with no sink for its carbon": [0.098, 0.92, 7.1, 44, 200, 740, 2000], "Ni from the precursor alone, if its residues can form solids, and its carbon graphite, with no barrier": [0.098, 0.92, 7.1, 44, 200, 740, 2000], "still_changing_in_the_last_cycle": "75 to 100 °C", "earlier_cycles_that_did_grow_where_the_last_doesn't,_if_ten_or_more": {"100 °C": 50}, "C left in broken ligands by its first dose": [24, 17, 13, 13, 7.0, 1.6, 0.19], "at_100_°C_where_the_cycles_give_no_growth": {"left_on_each_nm2": {"Ni*": 8.2, "H*": 7.6, "cyclo[C(CHCH3)CHCHCHCH]*": 3.3}, "Ni in a cycle, as the mean of the last 20 of 200 more": 0.15, "most_limiting_step": "cyclo[C(CHCH3)CHCHCHCH]* → cyclo[C(CHCH3)CHCHCHCH](g), in the dose and purge of Ni(EtCp)2. Its barrier on the bare face is 2.22 eV. Made ten times faster both ways, it raises the growth a few cycles later from 0.028 to 0.1, the most of 6 tried that pile up no residue. Over the last 20 of 200 more cycles the mean growth is 0.3 with that haste, and 0.15 without."}}, "RPBE": {"outcomes": {"50 to 650 °C": "no growth of NiSi2"}, "°C": [100, 150, 200, 250, 300, 350, 400], "Ni in a cycle": [0, 0, 0, 0, 0, 0, 0], "Si in a cycle": [0, 0, 0, 0, 0, 0, 0], "Ni from the precursor alone, with no sink for its carbon": [0, 0, 0, 0, 0, 0, 0], "Ni from the precursor alone, if its residues can form solids, and its carbon graphite, with no barrier": [0, 0, 0, 0, 0, 0, 0], "still_changing_in_the_last_cycle": "525 and 650 °C", "C left in broken ligands by its first dose": [0, 0, 0, 0, 0, 0, 0], "at_400_°C_where_the_cycles_give_no_growth": {"left_on_each_nm2": {"Si*": 1.5}, "most_limiting_step": "Ni(EtCp)2* → Ni(cyclo[C(CHCH3)CHCHCHCH])(EtCp)* + H*, in the dose and purge of Ni(EtCp)2. Its barrier on the bare face is 0.62 eV. Made ten times faster both ways, it raises the growth a few cycles later from 1.2e-05 to 0.00012, the most of 11 tried that pile up no residue. Over the last 20 of 200 more cycles the mean growth is 0.00012 with that haste, and 1.2e-05 without."}}, "rev-vdW-DF2, if every adsorbate crowds every other": {"50 to 425 °C": "no growth of NiSi2", "450 to 475 °C": "self-limited growth, off the film's composition", "500 to 525 °C": "self-limited growth, off the film's composition; a dose converts or removes nearly all of the main solid within reach, so the amounts may depend on that assumed depth", "550 °C": "self-limited growth, off the film's composition, with solid C favoured; a dose converts or removes nearly all of the main solid within reach, so the amounts may depend on that assumed depth", "575 °C": "unlimited growth, off the film's composition, with solid C favoured; a dose converts or removes nearly all of the main solid within reach, so the amounts may depend on that assumed depth", "600 to 650 °C": "unlimited growth, with solid C favoured; a dose converts or removes nearly all of the main solid within reach, so the amounts may depend on that assumed depth"}}, "one_simulated_cycle": {"about": "Cycle 100 of rev-vdW-DF2's simulation at 150 °C, on each nm². Only the largest amounts are given.", "doses": [{"dose": "Ni(EtCp)2", "gases_given_off_less_taken_up": {"cyclo[C(CHCH3)CHCHCHCH](g)": 0.42, "Ni(EtCp)2(g)": -0.21, "H2(g)": 0.087}, "left_after_its_purge": {"Ni*": 16, "H*": 2.0, "Ni(cyclo[C(CHCH3)CHCHCHCH])*": 2.0, "cyclo[C(CHCH3)CHCHCHCH]*": 0.071}, "change_in_solids": {"Ni(s)": 0.23}}, {"dose": "SiH4", "gases_given_off_less_taken_up": {"H2(g)": 0.15, "SiH4(g)": -0.016}, "left_after_its_purge": {"Ni*": 16, "Ni(cyclo[C(CHCH3)CHCHCHCH])*": 2.0, "H*": 1.8}, "change_in_solids": {"Ni(s)": -0.058}}]}, "simulated_window_up_to_400_°C": {"rev-vdW-DF2": "none", "r²SCAN+rVV10": "none", "optB88-vdW": "none", "RPBE": "none", "agreement": "No functional has one.", "rev-vdW-DF2, if every adsorbate crowds every other": "none", "self-limited growth, without the window's other conditions": {"rev-vdW-DF2": "none", "r²SCAN+rVV10": "200 to 325 °C", "optB88-vdW": "none", "RPBE": "none"}}}